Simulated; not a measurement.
{"step": "MoOCl4* → MoOCl3* + Cl*", "covered_by": "C2H5*, 4 in the cell, or 3.6 a nm²", "face": "Mo(110)", "about": "Part of a network of reactions for the thermal atomic layer deposition of Mo on itself. The slab was cut from the crystal at rev-vdW-DF2's lattice (a = 3.149 Å), and is 6.7 Å thick, with its lowest 50% of atoms held. In rev-vdW-DF2's tests of this slab with Cl, CO and an adatom, a finer k-mesh than the energies' moved an energy of adsorption by up to 0.03 eV (1.5%), a wider cell (where the site was the same) by 0.02 eV (0.8%), and more held layers by 0.02 eV (0.9%), where the percentages are of those energies' mean size. ", "method": "Plane-wave PAW DFT in our DFT code. rev-vdW-DF2 made the structures and vibrations, from starts that learned potentials proposed, and r²SCAN+rVV10, optB88-vdW and RPBE are single points on those structures. optB88-vdW is close kin to rev-vdW-DF2, so their agreement shows little. RPBE has no dispersion, so it binds large fragments too weakly, to the slab and to each other. A star marks what is adsorbed. Energies are electronic, with no zero-point energy unless they say so. PET-MAD ran with D3 dispersion. The slab is Mo64, with its lowest 32 atoms held, in a cell of 1.12 nm² by 25 Å, with a dipole correction. Its k-mesh is 2×2 shifted for structures and 3×3 for energies, which are extrapolated from a Gaussian smearing of 0.2 eV. Each energy had a search for lower electronic states. rev-vdW-DF2's also tested for a magnet, and the other methods have spin only where it found one. In a bond or a structure the slab's atoms are marked (s) and the layer's (l), and z is from the slab's highest atom under the layer alone. Atoms count as bonded within 1.22 times the sum of their covalent radii plus 0.1 Å, and hollows of different stacking aren't told apart. Wavenumbers are with the slab held still, so by the reduced mass the stretch of a bond to one of its atoms is too low, by up to about half where that atom is much the lighter. The layer is held still too, so the stretch of a heavy atom's bond to one of its light atoms can be several times too low. The layer's copies are spectators, and whatever the equation names is added to them. Every structure has that same count, which stay whole on the slab but are arranged anew, and its energy is taken against the layer alone, as its own search arranged it, which needn't be the lowest way. What is added can squeeze the spectators into the rest of a small cell, which can cost more than on a wide face at this coverage. Only a metal atom that is added, bare or in a complex, may bond to spectators, and not if one of its ligands is their like. Any other bond to one counts as another species, and so as another step. Whether such a layer would form, or last at a process's temperature, isn't tested here. Each reactant and product is at its lowest found, in a cell of its own with the whole layer. But MoOCl4* was sought by landing the free molecule, so a lower form may lie behind a barrier. A path may pass through such a form, and the values still count from the given one.", "the_layer_alone_in_rev-vdW-DF2": {"copies_by_their_bonds": {"C to 1 Mo; C to 3 Mo; H to 1 Mo (×3)": 4}}, "search": "The learned potential PET-MAD began 18 scans and 40 guesses with the bonds half made, tried tops in 64 further arrangements of the spectators, and refined the lowest. DFT tried 3 of its lowest paths, and a lower one may exist. Moves between sites, of the spectators too, are taken to be faster than the step.", "known_errors": ["Against 15 barriers of small molecules on Ru, Rh, Ir and NiAl, derived from measurements (three are those of functionals that match molecular beams, one of them RPBE), the mean absolute error was 0.41 eV (46% of the mean size) in rev-vdW-DF2, 0.50 (55%) in r²SCAN+rVV10, 0.35 (39%) in optB88-vdW and 0.16 (18%) in RPBE. On average rev-vdW-DF2 put the 7 from the gas 0.56 eV (77%) too low, the 5 splittings on the surface 0.29 eV (31%) too low and the 3 recombinations 0.28 eV (22%) too high. In rev-vdW-DF2, 29 differences between them of over 0.2 eV (0.87 on average) were 58% off, and 86% had the right sign. So rev-vdW-DF2 missed our pass mark (0.2 eV and 25%, with differences under 50% off and 85% right in sign). RPBE met it. Trends between faces are barely tested. No measured case had a halogen, a precursor or a large ligand, or was on Mo or a silicide.", "In all 26 whole reactions that were checked against tabulated enthalpies (of metal halides, carbonyls and RuO₄), all four methods put the way from the gaseous precursor to the film too far uphill, by a mean 1.6 to 1.9 eV a molecule (47% to 57% of the mean size). Their spread doesn't show this error, and how it's shared among the steps is unknown.", "That check is of clean faces. Among spectators only two values were checked, water's binding among O on Ru and CO's barrier to burning among O on Rh (with 0.44 of a layer, against the measured 0.5), and the mean absolute error was 0.18 eV (20% of the mean size) in rev-vdW-DF2, 0.33 (37%) in r²SCAN+rVV10, 0.18 (21%) in optB88-vdW and 0.27 (30%) in RPBE. These are too few for a pass.", "A lower arrangement may exist. A fragment that is no step's reactant has seldom had such a start.", "Of 161 random states and tops on covered faces, a search twice as long from another seed found one lower by over 0.1 eV for 29 (18%), by 1.12 eV at most, and only a higher one for 25. It found one for 1 of the 2 that had none.", "In 14 random cases with no spin in the narrower cells, VASP's r²SCAN+rVV10 gave the saddles' heights over their two ends within 0.008 eV of this program's on average (1.0% of their mean size), and 0.04 eV at worst."], "outcome": "The top is a saddle that was converged on DFT's forces, with a negative curvature along its mode. DFT relaxations from its two sides gave the structures before and after it. Those could stop at 0.05 eV/Å, so either may be a shelf and no true minimum.", "top_above_the_reactants_eV": {"covered": {"rev-vdW-DF2": 0.13, "r²SCAN+rVV10": 0.18, "optB88-vdW": 0.06, "RPBE": -0.01, "range": "0.19 eV, of values near zero (0.12 eV without RPBE)"}, "clean": {"rev-vdW-DF2": 0.0, "r²SCAN+rVV10": 0.0, "optB88-vdW": 0.0, "RPBE": 0.0}}, "top_above_the_free_molecule_eV": {"covered": {"rev-vdW-DF2": -5.48, "r²SCAN+rVV10": -6.05, "optB88-vdW": -5.66, "RPBE": -2.86, "range": "3.19 eV, 64% of their mean size (0.57 eV without RPBE)", "signs": "agree"}, "clean": {"rev-vdW-DF2": -6.07, "r²SCAN+rVV10": -6.8, "optB88-vdW": -5.98, "RPBE": -3.89}}, "rise_of_the_top_from_the_clean_face_eV": {"rev-vdW-DF2": 0.59, "r²SCAN+rVV10": 0.75, "optB88-vdW": 0.33, "RPBE": 1.03, "range": "0.70 eV, 104% of their mean size (0.42 eV without RPBE)", "signs": "agree"}, "entrance": "PET-MAD pressed the molecule through the layer onto the slab and lifted it off in several ways, and DFT relaxed only the highest point of the lowest one or two, with the height of its centre held and springs that keep its bonds from stretching far, which can raise it. A point whose layer then moved by over 0.8 Å is passed over, so the easiest way in may be lower. It lay 5.0 Å from the slab, and at -1.21 eV against the free molecule in rev-vdW-DF2. So no clear barrier over the gas was seen, but the potential may hide one further in.", "rates": {"about": "By transition-state theory, at kT/h over the highest in free energy of the top and the two sides, with no tunnelling, diffusion or count of equivalent paths. Where two fragments meet, a constant is per site, and is to be multiplied by both coverages. The adsorbate's atoms vibrate harmonically on a rigid slab, with imaginary modes and those under 50 cm⁻¹ raised to that, which understates the entropy of what is loosely bound. They leave out the layer's own vibrations and the entropy of its arrangements. The products apart have no energy here, so no rise to them is counted.", "°C": [200, 300, 400], "forward": {"rev-vdW-DF2_zero_point_change_to_the_top_eV": -0.01, "rev-vdW-DF2_prefactor_over_the_top_at_300_°C_per_s": "4.3e+12", "log10_rate_constant_per_s": {"rev-vdW-DF2": [11.3, 11.6, 11.7], "r²SCAN+rVV10": [10.8, 11.1, 11.4], "optB88-vdW": [12.1, 12.2, 12.3], "RPBE": [12.8, 12.8, 12.8], "range": [2.0, 1.7, 1.4], "range_without_RPBE": [1.3, 1.1, 0.9]}}, "from_the_gas": {"about": "Of an ideal gas that is trapped at every collision, and then either leaves or takes this step, on 15 sites a nm². It assumes a free way to where the path begins, which may be a ready hole in the layer, so the real chance may be orders of magnitude lower.", "collisions_per_site_and_s_at_10_Pa": [5100.0, 4600.0, 4300.0], "log10_chance_per_collision_if_the_way_in_is_free": {"rev-vdW-DF2": [0.0, 0.0, 0.0], "r²SCAN+rVV10": [0.0, 0.0, 0.0], "optB88-vdW": [0.0, 0.0, 0.0], "RPBE": [0.0, 0.0, 0.0], "range": [0.0, 0.0, 0.0], "range_without_RPBE": [0.0, 0.0, 0.0]}}}, "in_rev-vdW-DF2": {"apart": {"MoOCl4*": "Mo to 4 Mo; Cl to 1 Mo (×2); Cl to 2 Mo; O to 3 Mo", "MoOCl3*": "Mo to 3 Mo; Cl to 2 Mo (×2); O to 3 Mo"}, "along_the_path": {"before": {"eV_against_the_top_on_the_structures_mesh": -0.02, "parting_Mo1–Cl3_Å": 2.65, "bonded": "Mo to 4 Mo; Cl to 1 Mo (×2); Cl to 2 Mo; O to 3 Mo"}, "top": {"eV_against_the_top_on_the_structures_mesh": 0.0, "parting_Mo1–Cl3_Å": 2.9, "bonded": "Mo to 4 Mo; Cl to 1 Mo (×2); Cl to 3 Mo; O to 3 Mo"}, "after": {"eV_against_the_top_on_the_structures_mesh": -0.26, "parting_Mo1–Cl3_Å": 4.27, "bonded": "Mo to 4 Mo; Cl to 1 Mo (×2); Cl to 3 Mo; O to 3 Mo"}}, "at_the_top": {"bonds_to_the_slab_Å": {"Mo1–Mo(s)": [2.5, 2.83, 2.91, 3.0], "Cl2–Mo(s)": [2.48], "Cl3–Mo(s)": [2.51, 2.75, 2.85], "Cl4–Mo(s)": [2.54], "O6–Mo(s)": [2.08, 2.1, 2.12]}, "own_bonds_Å": {"Mo1–Cl2": 2.44, "Mo1–Cl3": 2.9, "Mo1–Cl4": 2.42, "Mo1–Cl5": 2.39, "Mo1–O6": 2.1}, "bader_charge_e": -2.32, "bader_charges_e": {"Mo1": 1.1, "Cl2": -0.56, "Cl3": -0.59, "Cl4": -0.58, "Cl5": -0.59, "O6": -1.1}, "work_function_eV": {"the_layer_alone": 3.19, "with_it": 4.56}, "wavenumbers_cm-1": "40i 53 79 93 113 126 140 151 181 191 208 222 271 294 316 400 458 503", "to_the_nearest_spectators_Å": ["Cl2–H(l) 2.55", "Cl4–H(l) 2.83", "Mo1–H(l) 2.83"], "structure_Å": "Mo1 0.00 0.00 1.98; Cl2 1.82 1.58 2.36; Cl3 -2.39 -1.64 1.97; Cl4 -1.38 1.89 2.57; Cl5 0.36 -0.86 4.18; O6 0.46 -1.90 1.21; Mo(s) 1.95 -0.96 0.04; Mo(s) 1.13 1.64 -0.02; Mo(s) -0.80 -0.99 -0.18; Mo(s) -1.60 1.65 0.05; Mo(s) -2.47 -3.57 -0.13; Mo(s) -3.54 -0.95 -0.15; Mo(s) 0.20 -3.64 0.06; H(l) 4.28 2.17 2.00; H(l) -2.54 4.41 2.02; H(l) 2.43 -1.42 2.24"}}, "notes": ["On the clean face, the saddle's mode hardly changes the reacting Mo–Cl distance, so it's mainly another motion, such as a turn, a slide or an approach to the slab."], "doubts": ["Some of these results are doubtful; see the notes after them."], "notes_on_the_results": {"doubts": ["In rev-vdW-DF2 1 of 5 starts of MoOCl4* didn't stay as they were. The lowest of those became MoCl4* + O*, 0.28 eV above the given state, which may be short-lived.", "On PET-MAD 9 of 56 starts of MoOCl4* broke up, so it may split where it reaches the slab, as most of those starts put it in a ready hole in the layer. Its state is only the lowest that stayed whole.", "In rev-vdW-DF2 2 of 4 starts of MoOCl4* on the clean face didn't stay as they were. The lowest of those became MoOCl2* + 2 Cl*, 1.17 eV below the given state, which may be short-lived.", "On PET-MAD 63 of 64 starts of MoOCl4* on the clean face broke up, so it may split as it lands. Its state is only the lowest that stayed whole.", "On PET-MAD 7 of 56 starts of MoOCl3* broke up, so it may split where it reaches the slab, as most of those starts put it in a ready hole in the layer. Its state is only the lowest that stayed whole.", "In rev-vdW-DF2 1 of 5 starts of MoOCl3* on the clean face didn't stay as they were. The lowest of those became MoOCl2* + Cl*, 0.23 eV below the given state, which may be short-lived.", "On PET-MAD 60 of 64 starts of MoOCl3* on the clean face broke up, so it may split as it lands. Its state is only the lowest that stayed whole."]}, "run_times": ["a search for a fragment's layers with the learned potential PET-MAD (141 atoms): 2,968 s on 16 vCPUs (AMD EPYC).", "anneals by molecular dynamics, and relaxations with a learned potential, and not DFT (92 atoms): 131 s on one shared H100.", "relaxations with a learned potential, and not DFT (92 atoms): 2 s on one shared H100.", "rev-vdW-DF2 relaxation of a slab in our DFT code, 5 runs (92 atoms): 65 to 264 s each on 16 vCPUs (AMD EPYC, Intel Xeon).", "rev-vdW-DF2 single point on a slab in our DFT code, with a search for lower electronic states, 3 runs (92 to 98 atoms): 41 to 1,113 s each on 16 vCPUs (AMD EPYC, Intel Xeon).", "a search for a fragment's poses with the learned potential PET-MAD (70 atoms): 375 s on 16 vCPUs (AMD EPYC).", "a search for a step's saddles with the learned potential PET-MAD, 2 runs (70 to 98 atoms): 539 to 1,223 s each on 16 vCPUs (AMD EPYC, Intel Xeon).", "a search for a fragment's poses among spectators with the learned potential PET-MAD (98 atoms): 1,180 s on 16 vCPUs (AMD EPYC).", "rev-vdW-DF2 search for a saddle and its ends in our DFT code, with the learned potential PET-MAD choosing the steps (98 atoms): 948 s on 16 vCPUs (AMD EPYC).", "r²SCAN+rVV10 single point on a slab in our DFT code, with a search for lower electronic states, 2 runs (92 to 98 atoms): 171 to 257 s each on 16 vCPUs (AMD EPYC).", "optB88-vdW single point on a slab in our DFT code, with a search for lower electronic states, 2 runs (92 to 98 atoms): 62 to 97 s each on 16 vCPUs (AMD EPYC, Intel Xeon).", "RPBE single point on a slab in our DFT code, with a search for lower electronic states, 2 runs (92 to 98 atoms): 38 to 56 s each on 16 vCPUs (AMD EPYC, Intel Xeon).", "rev-vdW-DF2 force constants of an adsorbate by finite differences in our DFT code (98 atoms): 731 s on 16 vCPUs (Intel Xeon)."]}